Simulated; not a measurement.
{"formula": "Ta8Nb2Au", "space_group": "C2/m", "property": "plasma frequency and Fermi velocity", "method": {"name": "r²SCAN", "program": "The DFT code and BoltzTraP2 26.3.1", "known_error": "In our tests on 28 metals, its plasma frequencies missed the measured ones by 13% in the median and were mostly too high, most of all in the magnets Fe and FeSn, at 1.7 and 2.6 times the measured."}, "notes": ["BoltzTraP2 interpolated the bands from 2269 irreducible k-points. The sums over the Fermi surface are at 300 K, without spin–orbit coupling. The plasma frequency is Drude's, unscreened. All electrons are taken to have one mean free path λ, which isn't calculated. Correlations that make electrons heavier are left out."], "values": {"plasma_frequency_eV": 4.56, "rms_fermi_velocity_1e5_m_per_s": 4.24, "resistivity_times_mean_free_path_1e-16_ohm_m2": 10.7, "lowest_plasma_frequency_eV": 3.6, "highest_plasma_frequency_eV": 5.59, "resistivity_times_mean_free_path_along_best_axis_1e-16_ohm_m2": 7.13, "resistivity_times_mean_free_path_along_worst_axis_1e-16_ohm_m2": 16.9}, "structure": {"cell": {"a": 16.692, "b": 3.342, "c": 7.315, "beta": 105.28}, "sites": [["Ta", "4i", 0.0908, 0, 0.4533], ["Ta", "4i", 0.1827, 0, 0.909], ["Ta", "4i", 0.3608, 0, 0.8178], ["Ta", "4i", 0.4549, 0, 0.2795], ["Nb", "4i", 0.2741, 0, 0.3649], ["Au", "2a", 0, 0, 0]], "relaxed_in": "r²SCAN", "starting_structure": "a calculated one from the Alexandria database"}, "ground_state": {"method": "r²SCAN", "program": "dft", "energy_above_hull_meV_per_atom": 15, "magnetic_order": "none"}, "notes_on_the_results": {"notes": ["The plasma frequency is 5.59 eV along b, 4.27 at 5° from c and 3.60 at 5° from the normal to the bc plane, with a root mean square of 4.56. On their own k-mesh, these sums have 0.79 states per eV and atom at the Fermi level.", "The resistivity times λ is 7.13 × 10⁻¹⁶ Ω m² along b, 12.4 along c and 16.9 normal to the bc plane, with a harmonic mean of 10.7."]}, "run_times": {"this_property": ["r²SCAN single point with band energies, 8 runs (11 atoms, 240 k-points): from 13 s (bands at 112 k-points) to 32 s (bands at 1,135 k-points) on 16 vCPUs (AMD EPYC), summing to 2.9 min.", "BoltzTraP2, band interpolation and Boltzmann transport, 4 runs (11 atoms, 12 bands): from 4 s (112 irreducible k-points) to 28 s (2,269 irreducible k-points) on 4 vCPUs (AMD EPYC), summing to 44 s.", "Together these used 50 vCPU-minutes."]}}